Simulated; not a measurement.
{"formula": "MgCr4S8", "space_group": "R3m", "property": "magnetocrystalline anisotropy and orbital moments", "method": {"name": "r²SCAN with spin–orbit coupling, in the projected form, by second variation, summed by tetrahedra, without the spins' canting", "program": "dft", "known_error": "On 20 ferromagnetic metals in our tests, given their measured structures and orders, it had the measured easy direction for 16 and the anisotropy constant within a factor of two for 10, but another order can reverse its sign. r²SCAN has no unique form for spins that can tilt. On 60 random magnets with small cells, in the DFT code but with smearing, older PAW data and coarser k-meshes, the spin–orbit part in its multicollinear form, which we trust less, differed from the projected form's by a median of 21%, and had the other sign for 6."}, "notes": ["The anisotropy is for 0 K, and includes the dipolar energy. We haven't tested the orbital moments against measurements.", "An element's sites are numbered as they come in the structure.", "The remaining notes are on the crystal's structure and ground state.", "Without a U, r²SCAN can turn an insulating sulfide or selenide with moments into a metal, as r²SCAN did GaV₄S₈ in our tests, though most such metals had no gap in HSE06 either.", "r²SCAN can give a metal moments that are too large, or that the real one lacks, and can choose the wrong order."], "caution": "The crystal's structure or ground state is in some doubt; see the notes after the results.", "values": {"anisotropy_constant_MJ_per_m3": -0.03, "anisotropy_energy_meV_per_magnetic_atom": -0.011, "easy_plane_at_right_angles_to": "c", "direction_is_clear_of_the_k_point_error": true, "field_that_turns_it_out_of_the_plane_T": 0.16, "spin_magnetisation_T": 0.49, "orbital_moments_μB": {"spins along c": {"Cr1": -0.02, "Cr2": -0.017, "S1": 0.004, "S2": 0.007, "S3": 0.003, "S4": 0.001}, "spins along a": {"Cr1": -0.019, "Cr2": -0.018, "S1": 0.007, "S2": 0.008, "S3": 0.002, "S4": 0.002}}}, "structure": {"cell": {"a": 6.935, "c": 17.143}, "sites": [["Mg", "3a", 0, 0, 0], ["Cr", "3a", 0, 0, 0.4985], ["Cr", "9b", 0.1726, 0.8274, 0.3341], ["S", "3a", 0, 0, 0.2654], ["S", "3a", 0, 0, 0.7484], ["S", "9b", 0.1573, 0.8427, 0.585], ["S", "9b", 0.175, 0.825, 0.0809]], "relaxed_in": "r²SCAN", "starting_structure": "a calculated one from the Materials Project"}, "ground_state": {"method": "r²SCAN", "program": "dft", "energy_above_hull_meV_per_atom": 94, "magnetic_order": "ferromagnetic"}, "notes_on_the_results": {"notes": ["Spin–orbit coupling is added to the collinear state by second variation. In r²SCAN the spin moments within atomic spheres are Cr1 2.70, Cr2 2.61, S1 −0.34, S2 −0.26, S3 −0.12, S4 −0.14 μB. The magnetic atoms are taken to be those of Cr1 and Cr2.", "The spins lie in the plane at right angles to c. Along c they cost 0.0113 meV per magnetic atom more, so K = −0.0303 MJ/m³, to within about 0.0138 from the k-points and how they are summed.", "In meV per magnetic atom, the energy along a less that along c is made of −0.0195 from spin–orbit coupling in second variation with smearing, +0.0079 from removing the smearing and +0.0004 from the dipolar fields between the atoms (without a sample's shape). Half the change in each element's spin–orbit energy is Mg +0.0000, Cr −0.0035, S −0.0144. That splits what two elements cause together equally between them, and would add up to the first part if second order were exact.", "Orbital moments are means over a site's atoms, projected on orthogonalised (Löwdin) atomic orbitals, in second variation, and positive where parallel to the atom's spin.", "As a magnet it has no easy axis, and so no magnetic hardness.", "The dipolar part is summed over the spin density of the run without spin–orbit coupling. It leaves out each atom's field on itself, taking an atom to be all the points that lie nearest to it. With touching spheres as the atoms, it would be +0.0005 meV per magnetic atom, in place of +0.0004.", "In its projected form, r²SCAN sees the spin density only along the direction that is being tested, so a tilt of the spins away from that direction has no exchange field. Symmetry lets the spins cant when they lie along some of these directions. The projected form leaves out the energy of that canting, which can exceed the whole anisotropy, and reverse its sign.", "The finest k-mesh has 1,568 points. The directions' energies are summed on it by tetrahedra, which have no smearing but converge more slowly with the k-mesh. The density, the spin and orbital moments and the elements' shares have a Gaussian smearing of 0.1 eV. The PAW data and the cutoff, of 528 eV, are the defaults of the DFT code.", "The remaining notes are on the crystal's structure and ground state.", "Another structure of this formula, one from the Materials Project in space group F-43m, lies 13 meV per atom below the crystal."]}, "run_times": {"this_property": ["r²SCAN single point (13 atoms, 196 k-points, spin-polarised): 66 s on 4 vCPUs (Intel Xeon).", "NumPy and SciPy, dipolar sum over the spin density: 20 s on 4 vCPUs (Intel Xeon).", "r²SCAN single point with force-theorem magnetic anisotropy, continued from the converged state (13 atoms, 196 k-points, 1,568-point k-mesh for the non-self-consistent bands, spin-polarised): 7.5 min on 4 vCPUs (Intel Xeon).", "Together these used 36 vCPU-minutes."]}}